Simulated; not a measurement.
{"formula": "Hf2Si", "space_group": "Pnma", "property": "relaxed structure and formation energy", "method": {"name": "r²SCAN", "program": "dft", "known_error": "On alloys and other crystals with few anions or none in our tests, it missed measured formation enthalpies by 0.05 eV per atom and volumes by 1.5% on average. Its competing phases and elements may have used any of our builds. Put on one zero, their energies agreed within 0.13 meV per atom in nine of ten, but about one magnetic run in fifty ended in another state."}, "notes": ["DFT took every step of the relaxation. No distortion of lower symmetry was looked for, except any that an order of spins or orbitals brings, so the crystal may be unstable against one.", "The values with spin–orbit coupling rest on a further run, with no atom moved. All the others leave it out.", "The hull is built from a list of measured and predicted phases of these elements, in the same method. Most of those were relaxed by a learned potential and then loosely by DFT, which in a few left the potential's cell as it was.", "In our tests the cohesive energies of 22 transition metals missed by 0.4 eV per atom on average, and a compound carries its elements' errors in proportion.", "The states at the Fermi level are averaged over about 0.1 eV.", "A label such as Hf1 counts that element's sites, in the structure's order.", "The formation energy is relative to hcp Hf and diamond Si."], "caution": "Some of these results are doubtful; see the notes after them.", "structure": {"cell": {"a": 5.86, "b": 4.376, "c": 8.66}, "sites": [["Hf", "4c", 0.0856, 0.25, 0.1974], ["Hf", "4c", 0.156, 0.25, 0.545], ["Si", "4c", 0.1968, 0.25, 0.8673]], "relaxed_in": "r²SCAN", "before_relaxation": {"source": "a guess, made by putting other elements into a known structure and scaling its cell", "space_group": "Pnma", "cell": {"a": 5.592, "b": 4.56, "c": 8.673}, "sites": [["Hf", "4c", 0.1183, 0.25, 0.1983], ["Hf", "4c", 0.1481, 0.25, 0.5349], ["Si", "4c", 0.1651, 0.25, 0.8669]]}}, "values": {"formation_energy_eV_per_atom": -0.521, "energy_above_hull_meV_per_atom": 268, "cohesive_energy_eV_per_atom": 6.32, "band_gap_eV": 0.0, "states_at_fermi_level_per_eV_per_atom": 0.76, "unenhanced_sommerfeld_coefficient_mJ_per_K2_per_mol_of_atoms": 1.79, "density_g_per_cm3": 11.52, "volume_Å3_per_atom": 18.51, "magnetic_order": "none", "formation_energy_with_spin_orbit_eV_per_atom": -0.521, "band_gap_with_spin_orbit_eV": 0.0, "states_at_fermi_level_with_spin_orbit_per_eV_per_atom": 0.77, "dimensions_of_bonding": 3, "is_polar": false, "nearest_neighbours_Å": {"Hf–Si": 2.8}, "neighbours": {"Hf1": "5 Si (2 at 2.80 and 3 at 2.93 Å) and 8 Hf at 2.97 to 3.43 Å", "Hf2": "5 Si (2 at 2.80, 2 at 2.81 and 1 at 3.26 Å) and 8 Hf at 2.96 to 3.43 Å", "Si": "10 Hf at 2.80 to 3.26 Å"}, "shortest_distances_of_other_pairs_Å": {"Si–Si": 3.56}, "lowest_mixture_of_other_formulas": [{"formula": "Hf3Si2", "space_group": "P4/mbm", "share_of_atoms": 0.556, "formation_energy_eV_per_atom": -0.843, "structure_is_from": "the Materials Project"}, {"formula": "Hf3Si", "space_group": "P4_2/n", "share_of_atoms": 0.444, "formation_energy_eV_per_atom": -0.553, "structure_is_by_analogy": true}], "energy_above_that_mixture_meV_per_atom": 193, "lower_form_from_a_second_start": {"space_group": "Pnma", "cell": {"a": 7.06, "b": 3.82, "c": 8.439}, "sites": [["Hf", "4c", 0.0393, 0.25, 0.1661], ["Hf", "4c", 0.1359, 0.25, 0.5665], ["Si", "4c", 0.247, 0.25, 0.8678]]}}, "measured": ["Measured on Hf2Si (C16, I4/mcm): density 11.7 g/cm³ (X-ray density).", "Measured on Hf2Si (I4/mcm): density 11.685 g/cm³ (X-ray).", "Measured on Hf2Si (I4/mcm): formation enthalpy -190 kJ/mol (298 K).", "Measured on Hf2Si (I4/mcm): formation enthalpy -190 kJ/mol, or -0.65 eV/atom (298 K)."], "notes_on_the_results": {"notes": ["Started from a learned potential's guess instead, DFT relaxes the crystal into another form, with space group Pnma and 18.97 Å³ per atom, which is 104 meV per atom lower.", "Neighbours in that form: Hf1 has 5 Si (2 at 2.80, 1 at 2.91 and 2 at 2.97 Å) and 8 Hf at 3.10 to 3.46 Å. Hf2 has 4 Si (1 at 2.66, 2 at 2.67 and 1 at 2.80 Å) and 8 Hf at 2.93 to 3.46 Å. Si has 9 Hf at 2.66 to 2.97 Å. The shortest Si–Si distance is 3.82 Å.", "The other values and the later notes are of the crystal, and not of that form.", "The crystal lies 268 meV per atom above another structure of this formula, one from the Materials Project in space group I4/mcm. That structure has a formation energy of −0.789 eV per atom and 18.5 Å³ per atom, and is listed with 6 atoms in its primitive cell. On its own mesh of k-points, that structure's gap is zero in r²SCAN. The Materials Project or the COD lists a sample in that space group.", "No lower state came from starting with parallel or opposed spins."]}, "run_times": {"relaxation_and_ground_state": ["The learned potential PET-MAD, first guess at the structure, which DFT may not use (12 atoms): 15 s on 4 vCPUs (Intel Xeon).", "r²SCAN single point, 21 runs (12 atoms): from 13 s (144 k-points, light settings) to 69 s (144 k-points, spin-polarised, light settings) on 4 vCPUs, summing to 12 min.", "r²SCAN single point, 10 runs (spin-polarised): from 11 s (12 atoms, 140 k-points, light settings) to 38 s (24 atoms, 80 k-points, light settings) on 16 vCPUs, summing to 4.3 min.", "r²SCAN relaxation, 3 runs (12 atoms): from 15 s (180 k-points, 5 steps) to 36 s (168 k-points, spin-polarised, 8 steps) on 16 vCPUs (AMD EPYC), summing to 71 s.", "r²SCAN relaxation (12 atoms, 72 k-points, 7 steps): 23 s on 4 vCPUs (AMD EPYC).", "r²SCAN single point with band energies (12 atoms, 210 k-points, bands at 205 k-points): 19 s on 16 vCPUs (AMD EPYC).", "r²SCAN single point with density of states (12 atoms, 108 k-points, 864-point k-mesh for the density of states): 18 s on 16 vCPUs (AMD EPYC).", "r²SCAN+SOC single point with density of states (12 atoms, 108 k-points, 864-point k-mesh for the density of states): 48 s on 16 vCPUs (AMD EPYC).", "Together these used 2.7 vCPU-hours."]}}